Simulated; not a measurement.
{"formula": "K4SnO3", "space_group": "Pbca", "property": "Mössbauer parameters", "of": {"nucleus": "119Sn"}, "method": {"name": "r²SCAN", "program": "dft", "known_error": "In our tests its isomer shifts missed 27 measured ones by 0.12 mm/s on average, and its splittings were typically a quarter off, and too large for tin(II)."}, "notes": ["The parameters are for atoms at rest. Velocities are for the γ ray of 23.87 keV. The splitting has the sign of eQVzz, for the excited level's tabulated quadrupole moment Q of −132 mb (Stone, IAEA, INDC(NDS)-0833, 2021).", "The isomer shift is against CaSnO₃ or SnO₂, from the density at the nucleus by a straight line that is fitted to the measured shifts of 27 sites. How well it ranks similar crystals hasn't been tested.", "Spin–orbit coupling is left out, which can move the gradients at and beside Sn. In our tests it moved some heavy elements' by next to nothing, and Bi's in Bi₂Se₃ by over half.", "The remaining notes are on the crystal's structure and ground state.", "The gap in r²SCAN is typically 20 to 30% too narrow, by our tests."], "values": {"sites": {"Sn": {"isomer_shift_mm_per_s": 1.75, "quadrupole_splitting_mm_per_s": 1.38, "Vzz_1e21_V_per_m2": -16.6, "asymmetry": 0.04, "Vzz_axis": "at 61° to its shortest bond (to O)"}}}, "structure": {"cell": {"a": 6.475, "b": 11.212, "c": 18.892}, "sites": [["K", "8c", 0.0455, 0.1121, 0.2032], ["K", "8c", 0.1243, 0.6759, 0.6552], ["K", "8c", 0.2261, 0.1892, 0.4438], ["K", "8c", 0.2416, 0.0563, 0.0362], ["Sn", "8c", 0.1088, 0.5685, 0.8507], ["O", "8c", 0.041, 0.5928, 0.1559], ["O", "8c", 0.0439, 0.149, 0.5668], ["O", "8c", 0.1254, 0.0191, 0.9017]], "relaxed_in": "r²SCAN", "starting_structure": "a calculated one from the Materials Project"}, "ground_state": {"method": "r²SCAN", "program": "dft", "energy_above_hull_meV_per_atom": 0, "magnetic_order": "none"}, "notes_on_the_results": {"notes": ["By Löwdin's projections, Sn's valence shell holds 1.37 s and 1.99 p electrons, of which the p orbital along the axis of Vzz holds 0.93 electrons, and the two across it 0.53 each on average. These counts move charge from anions to cations, so they compare only between sites with like neighbours, and to about 0.03 electron. In our tests such counts followed large changes of a gradient, but not always those of about 10%. In a few test crystals an s electron was worth about +3.6 mm/s of shift, and a p electron −0.4."]}, "run_times": {"this_property": ["r²SCAN single point with electric field gradients (64 atoms, 30 k-points): 60 s on 16 vCPUs (Intel Xeon).", "r²SCAN single point (64 atoms, 30 k-points): 1.8 min on 16 vCPUs (Intel Xeon).", "Together these used 45 vCPU-minutes."]}}